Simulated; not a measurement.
{"formula": "BaBPO5", "space_group": "P3_121", "property": "piezoelectric response", "method": {"name": "r²SCAN, from the Berry phases and stresses of strained cells, the Born charges and the vibrations at Γ, at 0 K", "program": "dft", "known_error": "In our tests of r²SCAN on three crystals like wurtzite, d₃₃ was 2 to 20% from the measured one, and a soft crystal's coefficients, or those whose electrons' and atoms' parts largely cancel, can be much further off."}, "notes": ["The coefficients are the independent ones of one domain, in Voigt's notation, with x along a and y in the plane of a and b. e is for a held strain, and d for a free crystal.", "The remaining notes are on the crystal's structure and ground state.", "The gap in r²SCAN is typically 20 to 30% too narrow, by our tests."], "values": {"largest_longitudinal_e_C_per_m2": 0.1, "largest_longitudinal_d_pC_per_N": 1.4, "largest_shear_d_pC_per_N": 5.2, "size_of_hydrostatic_d_pC_per_N": 0.0, "largest_longitudinal_g_mV_m_per_N": 19.5, "largest_thickness_coupling_k2_percent": 0.1, "largest_shear_thickness_coupling_k2_percent": 0.8, "largest_clamped_film_e31f_C_per_m2": 0.26, "largest_harvesting_figure_GPa": 1.0, "e_C_per_m2": {"e11": 0.1, "e14": -0.16}, "d_pC_per_N": {"d11": 1.4, "d14": -4.8}, "elastic_constants_GPa": {"C11": 147, "C12": 59.5, "C13": 40.4, "C33": 238, "C44": 36.3, "C14": 4.2}}, "structure": {"cell": {"a": 7.136, "c": 6.996}, "sites": [["Ba", "3a", 0.3939, 0, "1/3"], ["B", "3a", 0.9068, 0, "1/3"], ["P", "3b", 0.389, 0, "5/6"], ["O", "3b", 0.9596, 0, "5/6"], ["O", "6c", 0.1391, 0.3216, 0.0368], ["O", "6c", 0.1432, 0.5702, 0.2994]], "relaxed_in": "r²SCAN", "starting_structure": "a calculated one from the Materials Project"}, "ground_state": {"method": "r²SCAN", "program": "dft", "energy_above_hull_meV_per_atom": 0, "magnetic_order": "none"}, "notes_on_the_results": {"notes": ["The longitudinal e is largest in size along a, at +0.10 C/m². Of that, −0.08 comes from the electrons with the atoms held, and +0.18 from the atoms' shifts, to which the vibration at 129 cm⁻¹ (46% O and 41% Ba, by kinetic energy) gives +0.20.", "A plate's most nearly longitudinal thickness vibration has a coupling k² of up to 0.1%, with the plate's normal along a. Along it, the static permittivity with the cell held is 7.8, and the stiffness against stretching is 147 GPa. A shear thickness vibration's k² is up to 0.8%, with the normal along (x, y, z) = (0.00, −0.84, 0.54). Its motion is along (x, y, z) = (1.00, 0.00, 0.00), with an e of 0.14 C/m² in size and a stiffness at zero field of 37.6 GPa. The static permittivity along that normal is 7.8.", "In a film that its substrate holds in the plane, the transverse coefficient e₃₁,f, which is the charge on its faces for a stretch in the plane, is up to 0.26 C/m² in size, with the film's normal along a. With that normal, e₃₁,f is −0.26 C/m² for a stretch along (x, y, z) = (0.00, 0.81, 0.58), against +0.09 for one across that. Of the −0.26, +0.10 comes from the electrons with the atoms held, and −0.36 from the atoms' shifts, to which the vibration at 129 cm⁻¹ (46% O and 41% Ba, by kinetic energy) gives −0.30. The harvesting figure e₃₁,f²/ε is up to 1.0 GPa, with the normal along a, where the film's relative permittivity is 7.8.", "In size, the largest longitudinal d is 1.4 pC/N, along a. The largest voltage coefficient g of a plate with electrodes on its faces, which is d over the free crystal's permittivity, both along its normal, is 19.5 mV m/N, along a. The largest shear coefficient of any cut is 5.2 pC/N in size, with the field along (x, y, z) = (0.00, 0.97, 0.25), and the shear in the plane normal to the field. The crystal isn't polar, so an equal pressure on all sides gives no polarisation."]}, "run_times": {"this_property": ["r²SCAN DFPT Γ-point phonons, permittivity and Born charges with their ground state (24 atoms, 48 k-points, further k-points of its own for the field's response): 60 s on 16 vCPUs (AMD EPYC).", "r²SCAN single point with Berry-phase polarisation, 5 runs (24 atoms, 4×4×4 k-mesh): 42 to 66 s each on 4 vCPUs (AMD EPYC), summing to 5.0 min.", "Together these used 36 vCPU-minutes."]}}